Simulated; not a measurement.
{"material": "amorphous SiO₂/largely crystalline HfO₂ with an oxide layer of 50% B and 50% P", "family": "dipole layers between amorphous silica and largely crystalline hafnia", "design": {"dopant": "P", "codopant": "B", "share": 50}, "added_cations_1e14_per_cm2": {"B": 3.63, "P": 3.63}, "method": "Learned potentials made this structure. NEP89 quenched the two films, and PET-MAD relaxed them, and then, with every mass set to 25 u, melted the middle of the stack at 5000 K, held it at 3200 K for 4.5 ps, cooled it to 1400 K in 9 ps and then to 100 K, and relaxed it. r²SCAN at 500 eV (PAW, Γ point, dipole correction) then relaxed it for up to 12 steps, towards 0.12 eV/Å. Atoms tagged 0 stayed where the potentials put them, and those tagged 2 moved as one body. The undoped stacks' and crystalline oxides' values were calculated beforehand in the DFT code, with the same PAW files. A threshold shift is the vacuum step of a blank, which is the same stack with a layer of HfO₂, less this stack's. In trials with P alone, no chain of bonds joined the silica to the hafnia in 3 of 16 cells. The shift of such a cell is that of two separate faces with the oxide between them, and not of a bonded gate stack.", "check_against_measurements": "This method missed its check: for six elements, differences between mean shifts were 0.32 V off, where 0.25 was allowed and predicting no change gives 0.44. That supports a large change's direction, and not its size. The other quantities are unchecked. No measured shift was compared for B. No measured shift was compared for P.", "limits": "There is no silicon channel, gate metal or fixed charge, and the layer was put at the interface by hand. The potentials have no explicit long-range electrostatics. PET-MAD's energies favour large dipoles more than r²SCAN's do, so it probably exaggerates differences between layers. The slab's free faces can set its gap. The melt's height is fixed by an assumed volume for each oxide, which the added thickness mostly repeats.", "note": "This is one small glass. Its step scatters from glass to glass by 0.6 to 1.2 V, depending on the layer, so only the mean of many is a prediction. A state's shares are as the DFT code divides it among the atoms, and another division would give other shares.", "zero_of_the_shifts": "The blank only adds HfO₂ to HfO₂, which should shift nothing, yet its vacuum step lies 0.26 ± 0.05 V from that of the stack with no layer, for an unknown cause. So the zero of these shifts is unsure by about that much, and those from the blank were mostly more negative than the measured ones.", "threshold_shift_of_all_cells_V": {"mean": -0.343, "standard_error": 0.113, "cells": 126, "mean_from_the_stack_with_no_layer": -0.078}, "r2SCAN": {"vacuum_step_hafnia_less_silica_eV": -1.375, "slab_gap_eV": 4.484, "highest_filled_state_shares": {"O": 0.94, "Si": 0.0, "Hf": 0.04, "P": 0.01, "B": 0.01}, "lowest_empty_state_shares": {"O": 0.39, "Si": 0.0, "Hf": 0.6, "P": 0.0, "B": 0.0}, "threshold_shift_V": -0.144, "largest_force_left_eV_per_angstrom": 0.099, "dopants": {"B": {"effective_coordination_number": 2.95, "oxygen_bond_angstrom": 1.369, "share_of_its_oxygens_on_Si": 0.09, "share_of_its_oxygens_on_Hf": 0.73}, "P": {"effective_coordination_number": 3.88, "oxygen_bond_angstrom": 1.531, "share_of_its_oxygens_on_Si": 0.21, "share_of_its_oxygens_on_Hf": 0.5}}, "Si_O_Si_bridges": 46, "oxygens_on_one_Si": 4, "O_O_bonds": 0}, "structure_from_the_learned_potentials": {"cell_angstrom": [10.5, 10.5, 30.0], "elements": "O Si O Si O O O Si O O Si Si O O Si Si O Si O Si O O O O O O Si O O Si Si O Si O O O O O O O O O Si O Si Si Si Si O O O O O O O O Si Si O O O O Si Si O O Si O O O O Si O O Hf O Hf O O O O O O O Hf Hf O Hf O O O O O O O O O O O Hf O Hf O O O Hf Hf O Hf O Hf O O O O Hf O O O O O Hf Hf Hf O Hf O Hf O O O O O Hf Hf O Hf Hf Hf O Hf O Hf O O O P B P O O B P O O O O O B O O O B O O P O O", "tags": "100110101110011100010110001110011100100000011001011110001000101100111110121121111111111222122111222222212111222122212121222111112221211222211122111111111111111111111111", "positions_angstrom": [[6.51, 1.026, 12.262], [8.084, 5.656, 6.89], [2.458, 1.23, 8.087], [0.599, 2.866, 13.702], [4.226, 6.181, 10.198], [4.621, 7.228, 5.795], [2.442, 2.99, 10.202], [8.967, 0.831, 7.475], [4.245, 7.359, 12.469], [6.067, 8.549, 10.981], [2.972, 3.333, 11.724], [7.81, 8.662, 7.092], [7.625, 8.585, 8.725], [8.386, 6.778, 10.835], [3.315, 6.412, 11.52], [6.881, 9.374, 9.882], [8.011, 5.58, 8.519], [2.859, 3.557, 6.057], [8.404, 7.239, 6.563], [8.394, 6.755, 12.456], [5.014, 1.647, 7.533], [9.478, 7.857, 12.932], [9.78, 2.891, 12.752], [6.356, 9.006, 6.46], [0.539, 3.223, 8.255], [4.599, 8.04, 8.259], [6.04, 2.41, 11.567], [9.279, 4.363, 10.544], [6.879, 6.983, 12.954], [5.016, 5.669, 6.209], [3.93, 6.607, 8.685], [5.991, 9.316, 13.44], [1.263, 7.377, 9.539], [2.957, 4.926, 12.07], [9.648, 1.973, 6.526], [4.716, 5.544, 7.787], [0.085, 9.961, 11.545], [10.43, 6.488, 9.243], [6.643, 5.344, 6.125], [5.637, 10.237, 9.048], [2.336, 6.854, 8.443], [2.965, 3.714, 7.669], [6.07, 1.26, 8.68], [7.213, 3.467, 11.975], [5.729, 8.027, 12.483], [10.417, 3.417, 6.736], [4.815, 8.59, 6.729], [9.941, 9.4, 12.947], [9.85, 0.458, 8.769], [8.37, 9.884, 10.501], [8.63, 10.247, 13.377], [1.928, 2.627, 12.792], [1.92, 7.122, 11.03], [3.967, 4.629, 5.462], [7.546, 1.38, 8.033], [0.984, 8.976, 9.334], [7.026, 0.079, 13.47], [3.644, 0.997, 6.944], [3.87, 9.921, 6.514], [9.304, 4.615, 6.506], [4.508, 2.813, 11.969], [1.226, 3.705, 5.754], [9.048, 5.779, 9.744], [8.764, 3.954, 12.042], [8.76, 9.914, 6.687], [3.258, 1.998, 5.698], [10.044, 9.88, 9.98], [4.791, 0.114, 20.507], [6.032, 2.231, 9.963], [1.65, 6.529, 14.809], [0.3, 1.727, 14.881], [2.073, 2.758, 8.621], [1.326, 5.04, 16.881], [3.127, 9.193, 22.716], [8.37, 3.925, 19.197], [8.198, 8.081, 20.719], [1.374, 8.079, 23.001], [0.337, 0.477, 17.212], [7.186, 9.336, 16.171], [6.8, 9.671, 19.522], [0.735, 9.424, 14.031], [1.091, 5.357, 19.955], [5.077, 2.586, 20.794], [1.087, 0.102, 20.033], [2.968, 1.12, 20.324], [2.972, 6.469, 20.348], [2.92, 7.902, 18.928], [10.125, 0.166, 24.104], [8.374, 4.263, 24.53], [4.872, 4.263, 24.538], [3.158, 10.39, 18.671], [8.376, 1.458, 24.479], [1.377, 9.517, 24.528], [4.793, 5.366, 20.717], [3.063, 2.628, 19.065], [8.43, 5.476, 20.566], [10.124, 9.193, 22.715], [8.373, 9.515, 24.53], [4.874, 6.706, 24.48], [3.126, 5.413, 24.106], [10.122, 1.416, 22.519], [3.127, 0.162, 24.107], [1.372, 6.707, 24.473], [6.569, 4.83, 18.987], [1.37, 1.459, 24.476], [10.188, 1.486, 20.447], [10.141, 6.75, 20.256], [10.223, 2.948, 18.996], [6.625, 0.164, 24.106], [3.127, 3.943, 22.715], [8.373, 2.828, 23.004], [8.341, 2.594, 20.862], [6.621, 3.944, 22.717], [3.126, 1.416, 22.524], [4.875, 9.514, 24.533], [1.573, 3.897, 18.526], [6.619, 6.667, 22.524], [2.164, 0.344, 15.525], [6.622, 9.195, 22.714], [1.382, 2.485, 20.96], [10.124, 6.666, 22.52], [8.373, 8.079, 23.004], [6.623, 5.412, 24.108], [1.378, 9.258, 18.447], [4.928, 7.252, 15.206], [6.307, 7.648, 16.6], [7.634, 6.195, 16.371], [4.676, 9.053, 19.102], [1.377, 4.265, 24.53], [3.126, 6.666, 22.522], [4.878, 1.457, 24.482], [4.813, 7.878, 20.81], [8.376, 6.704, 24.474], [4.762, 3.876, 19.215], [6.485, 6.4, 20.346], [10.126, 3.941, 22.715], [4.874, 8.076, 23.005], [1.376, 2.828, 23.003], [10.126, 5.413, 24.103], [1.365, 7.691, 20.986], [6.611, 1.09, 20.482], [6.009, 7.412, 18.557], [4.874, 2.826, 23.007], [6.623, 1.418, 22.522], [8.557, 3.913, 16.955], [5.277, 2.946, 17.448], [0.922, 5.464, 15.479], [4.116, 8.249, 15.628], [8.847, 5.392, 16.821], [4.465, 8.807, 16.837], [1.275, 8.681, 16.434], [7.946, 9.349, 20.203], [1.076, 1.332, 16.216], [0.793, 4.219, 14.542], [3.124, 8.76, 14.745], [1.74, 2.527, 16.796], [6.811, 0.817, 14.893], [10.323, 8.191, 18.922], [6.168, 2.003, 17.668], [3.263, 5.114, 18.748], [6.19, 0.73, 17.154], [9.327, 5.746, 18.249], [6.747, 0.123, 16.074], [9.867, 5.838, 15.71], [8.618, 0.003, 20.554], [1.769, 9.338, 15.182], [8.848, 5.291, 12.96], [7.067, 2.158, 18.766]]}, "structure_after_r2SCAN": {"cell_angstrom": [10.5, 10.5, 30.0], "elements": "O Si O Si O O O Si O O Si Si O O Si Si O Si O Si O O O O O O Si O O Si Si O Si O O O O O O O O O Si O Si Si Si Si O O O O O O O O Si Si O O O O Si Si O O Si O O O O Si O O Hf O Hf O O O O O O O Hf Hf O Hf O O O O O O O O O O O Hf O Hf O O O Hf Hf O Hf O Hf O O O O Hf O O O O O Hf Hf Hf O Hf O Hf O O O O O Hf Hf O Hf Hf Hf O Hf O Hf O O O P B P O O B P O O O O O B O O O B O O P O O", "tags": "100110101110011100010110001110011100100000011001011110001000101100111110121121111111111222122111222222212111222122212121222111112221211222211122111111111111111111111111", "positions_angstrom": [[6.434, 0.968, 11.935], [8.084, 5.656, 6.89], [2.458, 1.23, 8.087], [0.466, 3.024, 13.592], [4.209, 6.198, 10.206], [4.621, 7.228, 5.795], [2.406, 3.01, 10.197], [8.967, 0.831, 7.475], [4.197, 7.414, 12.46], [6.042, 8.582, 10.972], [2.915, 3.354, 11.723], [7.81, 8.662, 7.092], [7.625, 8.585, 8.725], [8.366, 6.849, 10.808], [3.287, 6.435, 11.526], [6.883, 9.384, 9.88], [8.011, 5.58, 8.519], [2.859, 3.557, 6.057], [8.404, 7.239, 6.563], [8.332, 6.833, 12.43], [5.014, 1.647, 7.533], [9.387, 7.961, 12.911], [9.678, 2.948, 12.62], [6.356, 9.006, 6.46], [0.539, 3.223, 8.255], [4.599, 8.04, 8.259], [5.95, 2.443, 11.457], [9.197, 4.403, 10.505], [6.82, 7.063, 12.941], [5.016, 5.669, 6.209], [3.93, 6.607, 8.685], [5.934, 9.415, 13.415], [1.26, 7.38, 9.533], [2.951, 4.943, 12.071], [9.648, 1.973, 6.526], [4.716, 5.544, 7.787], [0.068, 10.02, 11.528], [10.43, 6.488, 9.243], [6.643, 5.344, 6.125], [5.637, 10.237, 9.048], [2.336, 6.854, 8.443], [2.965, 3.714, 7.669], [6.07, 1.26, 8.68], [7.1, 3.489, 11.933], [5.668, 8.099, 12.472], [10.417, 3.417, 6.736], [4.815, 8.59, 6.729], [9.826, 9.514, 12.9], [9.85, 0.458, 8.769], [8.38, 9.867, 10.489], [8.51, 10.37, 13.277], [1.83, 2.682, 12.769], [1.894, 7.121, 11.022], [3.967, 4.629, 5.462], [7.546, 1.38, 8.033], [0.984, 8.976, 9.334], [6.925, 0.217, 13.28], [3.644, 0.997, 6.944], [3.87, 9.921, 6.514], [9.304, 4.615, 6.506], [4.434, 2.786, 11.943], [1.226, 3.705, 5.754], [9.028, 5.828, 9.738], [8.637, 4.007, 11.979], [8.76, 9.914, 6.687], [3.258, 1.998, 5.698], [10.05, 9.883, 9.97], [4.452, 0.848, 20.156], [5.945, 2.353, 9.851], [1.43, 6.831, 14.37], [0.013, 2.001, 14.812], [2.073, 2.758, 8.621], [1.168, 5.466, 16.536], [2.764, 9.949, 22.345], [7.995, 4.58, 18.819], [7.797, 8.803, 20.399], [1.011, 8.835, 22.63], [-0.039, 0.833, 17.147], [7.045, 10.054, 16.088], [6.445, 10.405, 19.146], [0.498, 9.713, 14.056], [0.774, 6.035, 19.708], [4.765, 3.326, 20.468], [0.736, 0.758, 19.88], [2.604, 1.772, 20.009], [2.648, 7.089, 20.009], [2.711, 8.456, 18.58], [9.762, 0.922, 23.733], [8.011, 5.02, 24.159], [4.51, 5.019, 24.167], [2.734, 10.956, 18.44], [8.013, 2.214, 24.108], [1.014, 10.274, 24.157], [4.451, 6.063, 20.376], [2.79, 3.246, 18.744], [8.084, 6.166, 20.188], [9.761, 9.949, 22.344], [8.01, 10.271, 24.159], [4.511, 7.462, 24.11], [2.763, 6.169, 23.735], [9.759, 2.172, 22.149], [2.764, 0.918, 23.736], [1.008, 7.463, 24.102], [6.228, 5.541, 18.644], [1.008, 2.215, 24.106], [9.818, 2.153, 20.087], [9.76, 7.368, 19.91], [9.823, 3.564, 18.624], [6.262, 0.92, 23.736], [2.764, 4.7, 22.344], [8.01, 3.584, 22.633], [7.972, 3.306, 20.501], [6.258, 4.7, 22.346], [2.763, 2.172, 22.153], [4.512, 10.27, 24.163], [1.233, 4.46, 18.3], [6.256, 7.423, 22.154], [1.881, 0.7, 15.541], [6.259, 9.951, 22.343], [1.01, 3.242, 20.544], [9.761, 7.422, 22.149], [8.01, 8.835, 22.633], [6.26, 6.168, 23.737], [1.011, 9.698, 18.491], [4.708, 7.721, 15.204], [6.192, 8.328, 16.387], [7.62, 6.995, 16.078], [4.363, 9.737, 18.773], [1.014, 5.021, 24.159], [2.763, 7.423, 22.152], [4.515, 2.213, 24.112], [4.51, 8.596, 20.491], [8.013, 7.46, 24.103], [4.444, 4.554, 18.858], [6.15, 7.092, 20.03], [9.763, 4.698, 22.344], [4.512, 8.832, 22.634], [1.013, 3.584, 22.632], [9.762, 6.169, 23.732], [1.018, 8.528, 20.484], [6.254, 1.817, 20.125], [5.775, 8.094, 18.284], [4.511, 3.582, 22.636], [6.26, 2.174, 22.152], [8.073, 4.555, 16.603], [4.907, 3.706, 17.038], [0.752, 5.78, 15.115], [3.925, 8.777, 15.515], [8.649, 5.947, 16.465], [4.331, 9.538, 16.587], [1.075, 9.001, 16.439], [7.571, 10.056, 19.845], [0.747, 1.668, 16.174], [0.673, 4.458, 14.287], [2.868, 9.153, 14.661], [1.333, 2.915, 16.718], [6.634, 1.244, 14.489], [9.774, 8.779, 18.578], [5.798, 2.761, 17.249], [2.891, 5.722, 18.464], [5.88, 1.529, 16.686], [9.223, 6.204, 17.882], [6.544, 0.78, 15.778], [9.687, 6.143, 15.32], [8.256, 0.707, 20.2], [1.531, 9.684, 15.197], [8.724, 5.341, 12.899], [6.647, 2.888, 18.408]]}, "run_times": ["melt and quench of 2 cells with the learned potential PET-MAD, 64 runs (168 atoms): 2,124 to 6,098 s each on 4 vCPUs (AMD EPYC, Intel Xeon).", "r²SCAN relaxation, 128 runs (168 atoms): 118 to 1,279 s each on 16 vCPUs (AMD EPYC, Intel Xeon).", "HSE06 single point, 4 runs (168 atoms): 417 to 1,063 s each on 16 vCPUs (AMD EPYC, Intel Xeon)."]}